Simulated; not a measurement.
{"material": "amorphous Ti₆₃Ta₂₄La₁₃ oxide", "nominal_atomic_percent": {"La": 4.26, "O": 67.27, "Ta": 7.86, "Ti": 20.62}, "how_its_cells_were_made": "The learned potential PET-MAD-S 1.6 cooled 6 melts of about 99 atoms (starting temperature 2800 to 3900 K) at 62 to 85 K/ps, with its pressure corrected to DFT's, to 45% of their starting temperature, and then to 300 K in a few ps. VASP, in r²SCAN+rVV10 without spin, then relaxed each glass's atoms and volume at 0 K. Springs kept the hot anions from pairing. So fast a quench leaves more disorder than a real glass has, and the composition may really crystallise or unmix.", "cell": "Number 5 of 6. One cell's values scatter about the glass's.", "atoms_in_the_cell": {"La": 4, "O": 68, "Ta": 8, "Ti": 21}, "structure": {"method": "A learned potential's quench, last relaxed in r²SCAN+rVV10 by our DFT code.", "cubic_cell_side_angstrom": 10.715, "positions_angstrom": {"La": [[4.77, 5.78, 0.61], [9.81, 2.37, 2.02], [2.04, 3.89, 6.76], [3.94, 8.49, 3.43]], "O": [[4.22, 6.14, 2.96], [2.61, 4.92, 0.09], [5.3, 6.14, 8.83], [0.0, 9.27, 10.43], [8.3, 3.75, 10.17], [3.54, 0.28, 3.38], [5.89, 1.16, 3.73], [9.92, 6.18, 10.68], [5.74, 4.12, 4.31], [1.4, 0.37, 8.79], [3.35, 2.67, 8.26], [1.48, 8.73, 6.95], [10.06, 1.64, 4.25], [6.64, 7.68, 7.26], [9.56, 1.92, 8.72], [6.02, 8.67, 9.59], [9.74, 7.6, 6.73], [1.33, 7.05, 9.54], [1.64, 7.04, 1.53], [8.57, 0.9, 6.08], [7.18, 6.37, 10.7], [1.57, 2.04, 2.43], [7.35, 1.8, 1.44], [8.47, 5.54, 7.99], [2.97, 8.87, 9.74], [3.38, 2.79, 4.92], [8.42, 8.12, 9.07], [8.47, 0.07, 9.91], [7.94, 9.23, 5.53], [1.89, 4.72, 3.29], [1.99, 9.84, 1.56], [5.57, 2.0, 6.29], [3.68, 5.37, 5.57], [0.36, 4.29, 8.89], [0.4, 10.2, 5.25], [6.0, 4.89, 6.82], [9.93, 10.11, 7.67], [8.56, 8.43, 1.15], [6.35, 9.16, 3.37], [7.18, 6.66, 2.83], [5.06, 3.43, 10.39], [0.45, 4.1, 1.02], [4.12, 8.2, 7.41], [8.0, 6.06, 5.02], [6.43, 1.77, 9.39], [10.12, 4.16, 6.53], [6.39, 4.33, 1.69], [2.7, 2.18, 0.19], [8.56, 0.06, 2.92], [6.38, 10.05, 0.88], [10.08, 6.61, 2.62], [9.79, 8.6, 4.15], [8.12, 3.46, 4.71], [0.52, 1.89, 6.55], [5.42, 7.32, 5.11], [8.78, 4.55, 2.25], [4.57, 0.05, 8.73], [4.23, 0.48, 0.55], [2.87, 0.52, 6.22], [0.08, 1.16, 0.42], [2.92, 6.07, 7.72], [5.06, 10.14, 5.82], [3.92, 3.59, 2.21], [7.94, 2.97, 7.31], [1.79, 7.82, 4.15], [4.34, 8.22, 1.12], [0.23, 6.19, 5.12], [7.14, 10.29, 7.77]], "Ta": [[8.7, 6.56, 1.29], [4.21, 1.87, 9.64], [9.28, 10.44, 4.63], [1.23, 0.16, 6.94], [1.53, 8.46, 0.28], [7.3, 4.8, 3.38], [4.78, 6.36, 6.84], [4.33, 1.16, 5.0]], "Ti": [[9.26, 3.85, 8.59], [1.02, 6.34, 3.22], [9.51, 2.46, 5.78], [9.36, 5.86, 6.19], [7.7, 9.24, 10.48], [7.02, 7.9, 4.47], [7.08, 6.66, 8.81], [0.83, 5.28, 10.35], [3.83, 4.59, 3.77], [2.25, 3.56, 1.44], [6.81, 3.08, 0.3], [7.8, 1.22, 8.33], [5.38, 9.62, 7.5], [4.73, 9.48, 10.62], [0.39, 8.14, 5.34], [6.78, 0.25, 2.48], [6.57, 3.42, 5.98], [10.44, 0.34, 9.69], [8.58, 8.96, 7.43], [2.44, 7.76, 8.2], [2.7, 0.78, 1.77]]}}, "density": {"method": "The volume that VASP's r²SCAN+rVV10 gave after the learned potential's quench.", "known_error": "It was 4% from the measured density (root mean square) in 45 oxide glasses and dense films.", "g_per_cm3": 5.53}, "thermal_conductivity": {"method": "Calculated by the harmonic theory of Allen and Feldman, in r²SCAN+rVV10 without spin, by our plane-wave PAW DFT code. That relaxed the cell's atoms again at its volume, to 0.003 eV/Å, and found its force constants by perturbation theory, at 500 eV and Γ. They were interpolated to 4×4×4 wavevectors, with the long-ranged forces of the Born charges. A mode's diffusivity sums its couplings to the others by the heat flux, and we gave that sum's delta function a Gaussian's standard deviation of 1.2 meV, which is four spacings of the lower half of the modes. The modes have Bose–Einstein statistics, and the structure is frozen at every temperature. Anharmonicity, the long free paths of sound waves, any electrons' heat and a film's interfaces are left out.", "known_error": "It usually reads low, and it failed its check on films. For about 55 bulk oxide glasses at room temperature, it gave a median 0.8 of the measured value, and 0.65 to 1.1 for eight in ten. About a quarter of those were measured as diffusivities, which we multiplied by our own heat capacities. For 19 oxide and nitride films the median was 0.8 too, but that range was 0.5 to 1.6, and it predicted the changes between one laboratory's films no better than assuming none. In–Zn and In–Ga–Zn oxides read 0.45 to 0.75, and no oxide of Hf or Zr could be checked. Other temperatures are nearly unchecked, and the cold values can be much lower still, as Si₃N₄'s was at 100 K.", "at_300_k_w_per_m_k": 0.903, "along_x_y_and_z_at_300_k_w_per_m_k": [0.808, 0.958, 0.944], "by_temperature_w_per_m_k": {"100 K": 0.414, "150 K": 0.598, "200 K": 0.734, "250 K": 0.833, "300 K": 0.903, "400 K": 0.993, "500 K": 1.04, "600 K": 1.07}}, "dielectric_response": {"method": "Perturbation theory in r²SCAN+rVV10 by our DFT code, on a shifted 2×2×2 mesh, with the ions' part from the harmonic modes at Γ. One soft mode can dominate that part in a cell.", "known_error": "These weren't themselves checked against measurements. In 356 oxide cells both constants were a median 2% above those of a method in VASP, whose static constant erred by about 25% against measured oxides. That one was 1.6 to 1.8 times too high for five of nine films with much La or Zr, and only 0.4 to 0.6 of the four highest measured constants, those of Nb₂O₅, SrTa₂O₆, LaLuO₃ and a bismuth borate.", "electronic_dielectric_constant": 5.08, "static_dielectric_constant": 26.1, "mean_born_charges_e": {"La": 4.73, "O": -2.6, "Ta": 6.37, "Ti": 5.1}}, "run_times": ["r²SCAN+rVV10 relaxation, perturbation theory with a field and Allen–Feldman sums in our DFT code (101 atoms): 699 s on 16 vCPUs (AMD EPYC)."]}